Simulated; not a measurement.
{"formula": "TlLaCdCl6", "space_group": "P-31c", "property": "orbital make-up of the electronic states", "method": {"name": "r²SCAN+rVV10, with Löwdin's projections of the states", "program": "our DFT code", "known_error": "In our tests on 61 crystals, our DFT code and VASP agreed within 0.05 eV on a centre and 1 point on a share nine times in ten, but another choice of orbitals often changes a share by 10 to 60% of itself, and typically moves a centre by 0.1 eV, or by 0.3 for an early metal's d and 0.7 for a metal's p."}, "notes": ["Our DFT code projects the states on free atoms' orbitals, made orthogonal by Löwdin's method, and our own script averages over energy, so counts and shares are approximate.", "A shell's centre is the mean energy of the middle 80% of its filled states, over all its element's atoms, and its marks are the means around their 10% and 90% points. Its count includes its share of the bonds, so a formally empty shell has one too.", "In our tests against measurement (in arXiv:1505.05245 and arXiv:2007.11150), r²SCAN put the d states of Zn and Cd 1.6 to 3.2 eV too high.", "Energies are from the valence-band top, and states are counted down to −12 eV, or −17 for Tl 6s, Tl 6p, La 5d, Cd 4d and Cl 3p. A shell may have gaps between its marks, so its centre is a mean and needn't be a level. Weight in a distant band can pull a mark far out, and the centre too.", "The shares of the highest filled and the lowest empty state are means over any states that are degenerate with them. Those within 0.3 eV can differ, since a flatter band nearby can outweigh that state.", "The rest of the states lies in shells that aren't named, such as most elements' outer s, or in no orbital, as between the atoms. At the lowest empty state it is so large that the named shells are a poor description. Most metals' empty p shells aren't projected on, so their neighbours' counts and shares take in part of that weight.", "The d shell of La is wide enough to take in part of the neighbours' states, so its weight in the filled states can be too high.", "The f shell of La is empty in the free atom, so its count is mixed in from other states, and its weight in the filled states depends much on the projection.", "r²SCAN puts the empty f levels of La too low, so their share of the lowest empty states can be too high.", "These states are calculated without spin–orbit coupling, which would split Tl 6p.", "The remaining notes are on the crystal's structure and ground state.", "Without spin–orbit coupling, the gap in r²SCAN+rVV10 of a halide of Tl or Pb is typically about 10% too narrow."], "structure": {"cell": {"a": 7.087, "c": 13.112}, "sites": [["Tl", "2b", 0, 0, 0], ["La", "2c", "1/3", "2/3", 0.25], ["Cd", "2d", "2/3", "1/3", 0.25], ["Cl", "12i", 0.0174, 0.3803, 0.6326]], "relaxed_in": "r²SCAN+rVV10", "starting_structure": "a calculated one from the Alexandria database"}, "values": {"filled_shells": {"Tl 6s": {"electrons_per_atom": 2.0, "centre_eV": -2.63, "lower_mark_eV": -4.2, "upper_mark_eV": -0.2}, "Tl 6p": {"electrons_per_atom": 0.7, "centre_eV": null, "lower_mark_eV": null, "upper_mark_eV": -1.4}, "La 5d": {"electrons_per_atom": 1.5, "centre_eV": null, "lower_mark_eV": null, "upper_mark_eV": -1.4}, "La 4f": {"electrons_per_atom": 0.2, "centre_eV": -1.45, "lower_mark_eV": -2.5, "upper_mark_eV": -0.8}, "Cd 4d": {"electrons_per_atom": 10.0, "centre_eV": -6.97, "lower_mark_eV": -7.1, "upper_mark_eV": -6.6}, "Cl 3p": {"electrons_per_atom": 5.5, "centre_eV": -1.79, "lower_mark_eV": -3.2, "upper_mark_eV": -1.0}}, "shares_within_0.3_eV_of_the_valence_band_top_percent": {"Cl 3p": 62, "Tl 6s": 32, "La 5d": 1, "Cd 4d": 1, "La 4f": 1, "the rest": 2}, "shares_within_0.3_eV_of_the_conduction_band_bottom_percent": {"La 4f": 79, "La 5d": 6, "Tl 6p": 2, "Cl 3p": 1, "the rest": 12}, "shares_of_the_highest_filled_state_percent": {"Cl 3p": 65, "Tl 6s": 33, "La 4f": 1, "the rest": 2}, "shares_of_the_lowest_empty_state_percent": {"La 5d": 27, "Tl 6p": 10, "La 4f": 10, "Cl 3p": 4, "the rest": 49}}, "ground_state": {"method": "r²SCAN+rVV10", "program": "our DFT code", "energy_above_hull_meV_per_atom": 98, "magnetic_order": "none"}, "notes_on_the_results": {"notes": ["Part of Tl 6p lies far down, among the s bands, which pull its lower mark down to −14.5 eV, and can pull its centre too, which comes out at −4.87 eV, so neither is given as a value.", "Part of La 5d lies far down, among the s bands, which pull its lower mark down to −14.1 eV, and can pull its centre too, which comes out at −3.96 eV, so neither is given as a value."]}, "run_times": {"this_property": ["Our DFT code, r²SCAN+rVV10 single point with density of states (18 atoms, 48 k-points, 405-point k-mesh for the density of states): 40 s on 16 vCPUs (Intel Xeon)."]}}